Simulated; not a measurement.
{"reaction": "GeF4(NH2Me) → GeF4 + MeNH2", "what": "Loss of NH2Me from tetrafluoro(methylamine)germanium as a neutral molecule, in the gas", "ligands": {"NH2Me": "methylamine"}, "about": "Each species is calculated as one uncharged molecule in vacuum, in its lowest form found, whatever its form in a real solid, liquid or vapour. Molecules are chosen to fill series, and some have never been made.", "series": ["Loss of NH2Me from MF4(NH2Me) as a neutral molecule, in the gas", "Loss of L from GeF4L as a neutral molecule, in the gas"], "method": {"program": "The DFT code, in Gaussian basis sets, with all electrons and scalar relativity (X2C).", "structures": "Shapes, conformers and spins were searched with the learned potential OrbMol-v2. The lowest few of each spin were then relaxed in PBE0-D3(BJ), which also gave the harmonic vibrations. That used x2c-TZVPPall on C and H, and the energies' basis on other atoms.", "energies": "Single points on those structures, each with a search for lower electronic states, in x2c-TZVPPall (quadruple zeta from K on) with added diffuse functions, and with no counterpoise correction. Open shells are unrestricted, and so is a singlet where that lowers it. Each species has the spin that is lowest in ωB97M-V, which is the main method. ωB97M(2) is a double hybrid.", "CCSD(T)": "On restricted Hartree–Fock orbitals, in x2c-TZVPPall, plus MP2's change on going to x2c-QZVPPall with added diffuse functions. Hf to Hg instead have cc-pwCVTZ-PP and cc-pwCVQZ-PP, with core potentials. The valence is correlated, with any shells just under it, and the rest is frozen. It isn't extrapolated to a complete basis.", "thermal_terms": "An ideal gas at 1 bar, of rigid rotors with PBE0-D3(BJ)'s unscaled harmonic vibrations. The entropy of modes under about 100 cm⁻¹ is damped by Grimme's formula. Only one conformer counts, so entropies and free energies of floppy molecules are rough. All the methods share these terms, and the spin–orbit shift.", "charges_and_bond_orders": "Intrinsic charges and spin populations come from the DFT code's own form of intrinsic atomic orbitals, and bond orders are Wiberg–Mayer indices in similar orbitals.", "spin_orbit_coupling": "Only degenerate radicals' first-order lowering is counted, from their PBE0 orbitals, or for a free atom from the DFT code's built-in PBE atom."}, "check_against_measurements": "This reaction counts as unchecked, as the check had too few cases like it. On 25 measured binding enthalpies of neutral ligands (mostly CO on transition metals, and amines and ethers on group 13), ωB97M-V is off by a mean of 13 kJ/mol (12%), and misses the marks that were set beforehand.", "check_of_the_search": "Of 139 random reactions that were searched again, with 2.5 times the effort and other random starts, 0 of 263 species and 2 of 32 saddles came out over 4 kJ/mol lower. The largest fall in a barrier was 41 kJ/mol (13%). The reaction enthalpies moved by a mean of 0.1 kJ/mol (0.04%). That leaves out 1 whose repeat hadn't ended.", "products_less_reactants": {"enthalpy_at_298_K_kJ_per_mol": {"ωB97M-V": 87.5, "PBE0-D3(BJ)": 85.9, "r²SCAN-D4": 93.1, "ωB97M(2)": 85.7, "CCSD(T)": 84.6}, "agreement": "The 5 values agree on its sign. They span 9 kJ/mol, or 10% of ωB97M-V's.", "its_parts_kJ_per_mol": {"ωB97M-V electronic energy": 97.1, "spin–orbit shift": 0.0, "PBE0-D3(BJ) zero-point energy": -11.5, "heating to 298 K": 1.9}, "PBE0-D3(BJ)_entropy_at_298_K_J_per_mol_K": 151, "ωB97M-V_Gibbs_energy_at_1_bar_kJ_per_mol": {"298 K": 43, "500 K": 11, "700 K": -20}, "D3(BJ)_dispersion's_part_of_PBE0's_value_kJ_per_mol": 9.6}, "the_broken_bond_in_PBE0-D3(BJ)": {"ligand": "NH2Me", "distances_Å": {"Ge–N": 2.096}, "bond_order": 0.42, "relaxed_force_constant_N_per_m": 102, "ligand's_intrinsic_charge_e": 0.3, "ligand's_Bader_charge_e": 0.19, "electronic_energy_to_part_the_unrelaxed_fragments_kJ_per_mol": 173, "their_relaxation_afterwards_kJ_per_mol": {"the rest": -75, "the ligand": -2}}, "ceilings_on_the_rate": {"method": "A rough ceiling, as no path was searched: the equilibrium constant, times the rate at which the two products would rejoin if every collision of hard spheres 5 Å across did so, and at most kT/h. A barrier to rejoining, a change of spin or the need to line up makes the real rate lower, perhaps by powers of ten. It's the forward rate alone, in the high-pressure limit, so a small molecule at a reactor's pressure can be far slower, and a surface far faster. The rates aren't checked against measurements, and an error of 10 kJ/mol changes one 8-fold at 300 °C. The methods share their entropies, whose error can be tenfold too, and isn't in the spread.", "200 °C": {"log10_of_the_rate_per_s": {"ωB97M-V": 8.2, "PBE0-D3(BJ)": 8.4, "r²SCAN-D4": 7.6, "ωB97M(2)": 8.4, "CCSD(T)": 8.5}, "spread_across_methods_in_powers_of_ten": 0.9, "in_ωB97M-V": {"set_by": "the products' parting", "ΔH_kJ_per_mol": 86, "log10_of_the_prefactor_of_exp(−ΔH/RT)_per_s": 17.6}}, "300 °C": {"log10_of_the_rate_per_s": {"ωB97M-V": 9.9, "PBE0-D3(BJ)": 10.0, "r²SCAN-D4": 9.3, "ωB97M(2)": 10.0, "CCSD(T)": 10.1}, "spread_across_methods_in_powers_of_ten": 0.8, "in_ωB97M-V": {"set_by": "the products' parting", "ΔH_kJ_per_mol": 84, "log10_of_the_prefactor_of_exp(−ΔH/RT)_per_s": 17.5}}, "400 °C": {"log10_of_the_rate_per_s": {"ωB97M-V": 11.0, "PBE0-D3(BJ)": 11.1, "r²SCAN-D4": 10.6, "ωB97M(2)": 11.1, "CCSD(T)": 11.2}, "spread_across_methods_in_powers_of_ten": 0.7, "in_ωB97M-V": {"set_by": "the products' parting", "ΔH_kJ_per_mol": 83, "log10_of_the_prefactor_of_exp(−ΔH/RT)_per_s": 17.4}}}, "species": [{"species": "GeF4(NH2Me)", "name": "tetrafluoro(methylamine)germanium", "formula": "CH5F4GeN", "spin": "singlet", "starts_relaxed": {"by the learned potential": 40, "by DFT, until clearly higher": 2}, "in_PBE0-D3(BJ)": {"bonds_to_the_centre": [{"ligand": "F", "count": 3, "distances_Å": {"Ge–F": 1.718}, "bond_order": 0.66, "relaxed_force_constant_N_per_m": 450, "ligand's_intrinsic_charge_e": -0.54}, {"ligand": "F", "count": 1, "distances_Å": {"Ge–F": 1.728}, "bond_order": 0.63, "relaxed_force_constant_N_per_m": 406, "ligand's_intrinsic_charge_e": -0.56}, {"ligand": "NH2Me", "count": 1, "distances_Å": {"Ge–N": 2.096}, "bond_order": 0.42, "relaxed_force_constant_N_per_m": 102, "ligand's_intrinsic_charge_e": 0.3}], "angles_degrees": {"F–Ge–F": [96, 118, 120], "F–Ge–N": [83, 84, 179]}, "centre's_charge_e": {"intrinsic": 1.92, "Bader": 2.69}, "dipole_moment_D": 6.78, "highest_filled_level_eV": -10.0, "orbital_gap_eV": 8.93, "zero_point_energy_kJ_per_mol": 205.9, "entropy_at_298_K_J_per_mol_K": 393, "strongest_harmonic_infrared_bands_[cm⁻¹,km/mol]": [[302, 42], [324, 107], [718, 248], [728, 148], [1078, 85]], "atoms_Å": "Ge 0.000 0.000 0.000; F -0.433 -0.871 1.417; F 0.536 -1.368 -0.906; F 1.188 1.007 0.748; F -1.566 0.660 -0.301; C -0.147 0.730 -2.956; N 0.551 1.081 -1.710; H 0.030 -0.321 -3.170; H 0.204 1.338 -3.791; H -1.213 0.885 -2.814; H 0.406 2.058 -1.478; H 1.552 0.951 -1.808"}}, {"species": "GeF4", "name": "germanium tetrafluoride", "formula": "F4Ge", "spin": "singlet", "starts_relaxed": {"by the learned potential": 16, "by DFT, until clearly higher": 3}, "in_PBE0-D3(BJ)": {"bonds_to_the_centre": [{"ligand": "F", "count": 4, "distances_Å": {"Ge–F": 1.686}, "bond_order": 0.72, "relaxed_force_constant_N_per_m": 540, "ligand's_intrinsic_charge_e": -0.51}], "angles_degrees": {"F–Ge–F": [109]}, "centre's_charge_e": {"intrinsic": 2.05, "Bader": 2.73}, "dipole_moment_D": 0.0, "highest_filled_level_eV": -12.75, "orbital_gap_eV": 10.66, "zero_point_energy_kJ_per_mol": 25.7, "entropy_at_298_K_J_per_mol_K": 303, "strongest_harmonic_infrared_bands_[cm⁻¹,km/mol]": [[265, 124], [795, 334]], "atoms_Å": "Ge 0.000 0.000 0.000; F 1.228 -0.919 -0.701; F 0.504 1.603 0.133; F -0.352 -0.608 1.533; F -1.380 -0.076 -0.965"}}, {"species": "MeNH2", "name": "methylamine", "formula": "CH5N", "smiles": "CN", "spin": "singlet"}], "run_times": ["search over shapes, conformers and spins, with the learned potential OrbMol-v2, 3 runs (5 to 12 atoms): 12 to 77 s each on 4 vCPUs (AMD EPYC, Intel Xeon).", "PBE0-D3(BJ) relaxations and vibrations, in the DFT code, 3 runs (5 to 12 atoms): 18 to 210 s each on 4 vCPUs (AMD EPYC).", "single points in four functionals, with PBE0's charges and bond orders, in the DFT code, 3 runs (5 to 12 atoms): 11 to 96 s each on 4 vCPUs (AMD EPYC).", "CCSD(T) in a triple-zeta basis, and MP2 in a quadruple-zeta one, in the DFT code (12 atoms): 136 s on 16 vCPUs (AMD EPYC).", "CCSD(T) in a triple-zeta basis, and MP2 in a quadruple-zeta one, in the DFT code (5 atoms): 12 s on 8 vCPUs (AMD EPYC).", "CCSD(T) in a triple-zeta basis, and MP2 in a quadruple-zeta one, in the DFT code (7 atoms): 5 s on 4 vCPUs (AMD EPYC).", "PBE0-D3(BJ) single points of the two unrelaxed fragments, in the DFT code (5 atoms): 9 s on 4 vCPUs (AMD EPYC)."]}